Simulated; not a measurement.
{"formula": "Sr2(CN2)Cl2", "space_group": "C2/m", "property": "electric field gradients and quadrupole couplings", "method": {"name": "r²SCAN", "program": "dft", "known_error": "In our tests on 74 crystals, 83 quadrupole couplings of various elements lay typically 10% from the measured ones, and within 25% four times in five, though small ones can be far off."}, "notes": ["The gradients are for atoms at rest. Vzz is the tensor's principal value of largest size. A coupling is the size of eQVzz/h, for the isotope's tabulated quadrupole moment Q (Stone, IAEA, INDC(NDS)-0833, 2021).", "The remaining notes are on the crystal's structure and ground state.", "The gap in r²SCAN is typically 20 to 30% too narrow, by our tests."], "structure": {"cell": {"a": 9.655, "b": 4.267, "c": 7.275, "beta": 97.98}, "sites": [["Sr", "4i", 0.3179, 0, 0.2284], ["C", "2a", 0, 0, 0], ["N", "4i", 0.1151, 0, 0.946], ["Cl", "4i", 0.37, 0, 0.6488]], "relaxed_in": "r²SCAN", "starting_structure": "a measured one from the Crystallography Open Database"}, "values": {"sites": {"Sr": {"Vzz_1e21_V_per_m2": 2.46, "asymmetry": 0.55, "isotope": "87Sr", "quadrupole_coupling_size_MHz": 18.1, "highest_NQR_line_MHz": 2.95}, "C": {"Vzz_1e21_V_per_m2": -4.22, "asymmetry": 0.03}, "N": {"Vzz_1e21_V_per_m2": 1.33, "asymmetry": 0.02, "isotope": "14N", "quadrupole_coupling_size_MHz": 0.659, "highest_NQR_line_MHz": 0.497}, "Cl": {"Vzz_1e21_V_per_m2": 0.87, "asymmetry": 0.26, "Vzz_axis": "along a", "isotope": "35Cl", "quadrupole_coupling_size_MHz": 1.72, "highest_NQR_line_MHz": 0.869}}}, "ground_state": {"method": "r²SCAN", "program": "dft", "energy_above_hull_meV_per_atom": 0, "magnetic_order": "none"}, "notes_on_the_results": {"notes": ["By Löwdin's projections, Cl's p orbital along the axis of Vzz holds 1.82 electrons, and the two across it 1.84 each on average. These counts move charge from anions to cations, so they compare only between sites with like neighbours, and to about 0.03 electron. In our tests an imbalance of under 0.2 electron followed the gradient poorly."]}, "run_times": {"this_property": ["r²SCAN single point with electric field gradients (7 atoms, 240 k-points): 8 s on 4 vCPUs (AMD EPYC).", "r²SCAN single point (7 atoms, 240 k-points): 9 s on 4 vCPUs (AMD EPYC).", "Together these used 68 vCPU-seconds."]}}